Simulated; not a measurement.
{"property": "XPS core-level shifts at a defect", "host": "zinc-blende CdTe", "formula": "CdTe", "space_group": "F-43m", "defect": "Te on a site of Cd", "symbol": "Te_Cd(0)", "charge": 0, "series": ["Core-level shifts of the host's atoms around native defects in zinc-blende CdTe"], "method": "Every value is calculated by DFT, and not measured, in the plane-wave PAW program VASP 6.6.1. The cell has 216 sites, on a lattice from r²SCAN in our DFT code, with one mean-value k-point, a cutoff of 320 eV and the PAW files Cd and Te_GW. The start is the lowest state of this charge in an earlier search of many sites, shapes and spins, in r²SCAN and HSE06. Its relaxation is in the meta-GGA r²SCAN, as a closed shell. That state's bonds, charges and core levels are used to choose at most three atoms, within 5.5 Å of the defect. On that structure, r²SCAN, the screened hybrid HSE06 and the GGA PBEsol give each one's binding energy as the difference of two total energies (ΔSCF), without and with a whole core hole. Its electron leaves the cell, the valence electrons relax, and the atoms and the other core electrons are held. The hole has no spin, and there is no spin–orbit coupling. Such an energy holds a constant of the PAW file, so only its shift is given, from a reference in the same supercell. Our own code aligns each cell with the perfect one by its far atoms' core levels, and takes out the potential of a charged defect's images, as Kumagai and Oba's point charges (Phys. Rev. B 89, 195205) in the crystal's calculated static permittivity. Bader charges are from critic2, with the smooth valence density summed in the whole density's basins, so they can differ from all-electron ones. The warm-ups start from neutral atoms' density, which in a charged cell draws a harmless warning from VASP's mixer (BRMIX).", "definitions": "A positive shift is to a higher binding energy. It's that between two peaks of one sample, with one Fermi level, in the limit of few defects. A defect that moves the Fermi level also moves all the peaks together, which isn't counted. A charged defect's own potential is counted, with no screening by free carriers or by a nearby defect of the other sign. The initial-state part is from the Kohn–Sham core level in the ground state, and the screening part is the rest, which is negative where the electrons screen the hole better than at the reference. The final state is the one that an SCF with a closed shell reached, and there are no satellites, widths or intensities. Few atoms lie beside a dilute defect, so a shift doesn't show that its peak could be seen. A small v is a vacancy.", "lab_check": "This method missed its lab check, whose mark was a mean miss of 25%. On 36 shifts of a host's atom with one or two known bonds changed, r²SCAN's mean miss was 0.63 eV, or 56% of the measured shifts' mean size (59% in HSE06 and 52% in PBEsol). Of the 34 that were measured at 0.3 eV or more, it gave 33 the right sign and 1 almost no shift, but it gave the smaller shift of Si–H in silicon the wrong sign. All are lines of O, C, Si, Ge or As, so no metal's line was checked, and none was measured at a lone defect in a bulk crystal. They are of the same bond at a surface, at an interface or in a film, where its strain, screening and charge differ. Our shift was too large in 13 of the 14 where our defect was charged (mostly O–H), and too small in 15 of the 22 where it was neutral. On 6 shifts between two forms of a guest, mostly in heavily doped or implanted samples, r²SCAN's mean miss was 2.55 eV (89%), with every sign right. Most of that miss is from two shifts in SiO₂ between forms of opposite charge, which it made about 2.5 times too large.", "known_error": "In our tests in r²SCAN, a cell about twice as large moved 35 shifts at 16 charged defects by a mean 0.02 eV (1.5% of their mean size) and at most 0.08, and 12 shifts at 6 neutral ones by a mean 0.04 eV (6%) and at most 0.15, at a deep defect in silicon. A cutoff of 600 eV with harder PAW files for the light elements moved 20 shifts by a mean 0.01 eV (0.7%). Like atoms' core levels in the perfect cells differ by up to 0.04 eV, and mostly by under 0.01, so a shift of under 0.1 eV means little. Searching 47 defects again, with three times the random moves, found a state that was over 0.1 eV lower at 5 of their 154 stable charges (3%), all in oxides.", "lines": [{"line": "Te 3d", "atom": "Te1", "which": "part of the defect itself, on no site of Te's own or sharing one", "neighbours_in_r²SCAN": "3 Te at 2.94 Å", "Bader_charge_in_r²SCAN_e": 0.12, "against": "the line of Te in the perfect crystal", "shift_eV": {"r²SCAN": 0.62, "HSE06": 0.76, "PBEsol": 0.46}, "agreement_between_methods": "The three methods agree on the sign. They span 0.30 eV, or 49% of their mean size.", "parts_in_r²SCAN_eV": {"initial_state": 0.72, "screening": -0.1}, "alignment_and_images_included_in_r²SCAN_eV": 0.02, "reference_sites_in_r²SCAN": [{"neighbours": "4 Cd at 2.84 Å", "Bader_charge_e": -0.6}]}, {"line": "Te 3d", "atom": "Te2", "which": "of the Te at and around the defect, the one with the largest negative initial-state shift, which is on or near a site of its own, 2.8 Å from the nearest part of the defect", "neighbours_in_r²SCAN": "3 Cd at 2.76 Å", "Bader_charge_in_r²SCAN_e": -0.55, "against": "the line of Te in the perfect crystal", "shift_eV": {"r²SCAN": -0.6, "HSE06": -0.62, "PBEsol": -0.56}, "agreement_between_methods": "The three methods agree on the sign. They span 0.06 eV, or 10% of their mean size.", "parts_in_r²SCAN_eV": {"initial_state": -0.64, "screening": 0.04}, "alignment_and_images_included_in_r²SCAN_eV": 0.02, "reference_sites_in_r²SCAN": [{"neighbours": "4 Cd at 2.84 Å", "Bader_charge_e": -0.6}]}, {"line": "Cd 3d", "atom": "Cd12", "which": "of the Cd at and around the defect, the one with the largest initial-state shift, which is on or near a site of its own, 4.6 Å from the nearest part of the defect", "neighbours_in_r²SCAN": "4 Te at 2.76 to 2.88 Å", "Bader_charge_in_r²SCAN_e": 0.58, "against": "the line of Cd in the perfect crystal", "shift_eV": {"r²SCAN": -0.2, "HSE06": -0.2, "PBEsol": -0.17}, "agreement_between_methods": "The three methods agree on the sign. They span 0.03 eV, or 16% of their mean size.", "parts_in_r²SCAN_eV": {"initial_state": -0.19, "screening": -0.01}, "alignment_and_images_included_in_r²SCAN_eV": 0.02, "reference_sites_in_r²SCAN": [{"neighbours": "4 Te at 2.84 Å", "Bader_charge_e": 0.6}]}], "structure_in_r²SCAN": {"shape": "One Te lies between the sites, with 3 Te at 2.94 Å. A 4-fold site of Cd is empty, 1.02 Å from the Te.", "largest_force_eV_per_Å": 0.03, "triplet_above_the_closed_shell_at_this_structure_and_k_point_eV": 1.24, "nearest_and_most_shifted_atoms": {"columns": "atom, x, y and z (Å from the defect's middle), Bader charge (e), and initial-state shift (eV; Cd 3d and Te 3d) from its own site in the perfect crystal, or for one of the defect's own atoms from its reference", "rows": ["Te1 0.299 -0.293 0.292 +0.12 +0.72", "Te2 -1.899 1.892 -1.888 -0.55 -0.64", "Te3 1.529 2.072 1.535 -0.46 +0.26", "Te4 1.532 -1.537 -2.072 -0.46 +0.26", "Te5 -2.074 -1.522 1.525 -0.46 +0.27", "Cd6 -0.275 -3.083 3.084 +0.60 +0.01", "Cd7 3.088 -3.091 -0.261 +0.60 +0.01", "Cd8 3.086 0.263 3.090 +0.60 +0.01", "Te9 4.639 -1.357 1.359 -0.59 +0.04", "Te10 1.350 -4.640 1.358 -0.59 +0.04", "Te11 1.350 -1.356 4.641 -0.59 +0.04", "Cd12 -0.451 3.557 -3.555 +0.58 -0.19", "Cd13 -3.562 0.443 -3.555 +0.58 -0.19", "Cd14 -3.564 3.559 -0.441 +0.58 -0.19", "Cd15 -3.644 -3.001 -0.371 +0.59 +0.07", "Cd16 -3.645 0.374 3.003 +0.59 +0.07"]}, "primitive_cell_Å": ["3.2787 -3.2787 0.0000", "-3.2787 0.0000 -3.2787", "3.2787 3.2787 0.0000"], "supercell_matrix": [[-3, -6, -3], [-3, 0, 3], [-3, 0, -3]], "nearest_image_Å": 19.7}, "run_times": ["r²SCAN relaxation in VASP, with core levels and a triplet's single point (216 atoms): 4,472 s on 16 vCPUs (AMD EPYC).", "r²SCAN relaxation of the perfect cell in VASP, with core levels (216 atoms): 1,719 s on 16 vCPUs (AMD EPYC).", "r²SCAN single point in VASP, and its Bader charges in critic2, 2 runs (216 atoms): 1,531 to 2,111 s each on 16 vCPUs (AMD EPYC, Intel Xeon).", "r²SCAN single points without a core hole and with each, in VASP, from a semilocal warm-up, 3 runs (216 atoms): 1,744 to 5,261 s each on 16 vCPUs (Intel Xeon).", "HSE06 single point without a core hole, in VASP, from a semilocal warm-up, 2 runs (216 atoms): 5,432 to 5,735 s each on 16 vCPUs (Intel Xeon).", "HSE06 single point with a core hole, in VASP, from a semilocal warm-up, 5 runs (216 atoms): 4,427 to 8,454 s each on 16 vCPUs (AMD EPYC).", "PBEsol single points without a core hole and with each, in VASP, from a semilocal warm-up, 3 runs (216 atoms): 1,318 to 1,839 s each on 16 vCPUs (AMD EPYC, Intel Xeon).", "PBEsol single point without a core hole, in VASP, from a semilocal warm-up (216 atoms): 646 s on 16 vCPUs (Intel Xeon)."]}